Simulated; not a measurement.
{"material": "amorphous SiO₂/largely crystalline HfO₂ with an oxide layer of Al, at 10.9×10¹⁴ cations/cm²", "family": "thinner and thicker dipole layers between amorphous silica and largely crystalline hafnia", "design": {"dopant": "Al", "codopant": null, "share": 50, "cations": 12}, "added_cations_1e14_per_cm2": {"Al": 10.88}, "method": "Learned potentials made this structure. NEP89 quenched the two films, and PET-MAD relaxed them, and then, with every mass set to 25 u, melted the middle of the stack at 5000 K, held it at 3200 K for 4.5 ps, cooled it to 1400 K in 9 ps and then to 100 K, and relaxed it. r²SCAN at 500 eV (PAW, Γ point, dipole correction) then relaxed it for up to 12 steps, towards 0.12 eV/Å. Atoms tagged 0 stayed where the potentials put them, and those tagged 2 moved as one body. The undoped stacks' and crystalline oxides' values were calculated beforehand in the DFT code, with the same PAW files. A threshold shift is the vacuum step of a blank, which is the same stack with a layer of HfO₂, less this stack's. The blank's layer has as many cations as this one. What HSE06 adds to the blank is taken from a blank with eight. No cell was tested for whether bonds still join the silica to the hafnia.", "check_against_measurements": "At this dose the method failed its check. With La, Al and Y, mean shifts from the blank were 0.37 V off, where predicting no shift gives 0.29, though the three came out in the measured order. From the stack with no layer, which wasn't the check's zero, they were 0.20 V off. The measured values were interpolated or scaled from other doses, and the other elements and quantities are unchecked at this one. Measured with Al alone, in other stacks: +40 mV for each 10¹⁴/cm² (Suarez-Segovia et al., IEEE Electron Device Letters), and +0.12 V for 0.56 nm of its oxide (Zheng et al., IEEE Transactions on Electron Devices, 2022).", "limits": "There is no silicon channel, gate metal or fixed charge, and the layer was put at the interface by hand. The potentials have no explicit long-range electrostatics. PET-MAD's energies favour large dipoles more than r²SCAN's do, so it probably exaggerates differences between layers. The slab's free faces can set its gap. The melt's height is fixed by an assumed volume for each oxide, which the added thickness mostly repeats.", "note": "This is one small glass. Its step scatters from glass to glass by 0.6 to 1.2 V, depending on the layer, so only the mean of many is a prediction. A state's shares are as the DFT code divides it among the atoms, and another division would give other shares.", "zero_of_the_shifts": "The blank only adds HfO₂ to HfO₂, which should shift nothing, yet its vacuum step lies 0.41 ± 0.05 V from that of the stack with no layer, for an unknown cause. So the zero of these shifts is unsure by about that much, and those from the blank were mostly more negative than the measured ones.", "threshold_shift_of_all_cells_V": {"mean": 0.295, "standard_error": 0.088, "cells": 125, "mean_from_the_stack_with_no_layer": 0.718}, "r2SCAN": {"vacuum_step_hafnia_less_silica_eV": 0.643, "slab_gap_eV": 2.537, "highest_filled_state_shares": {"O": 0.94, "Si": 0.0, "Hf": 0.06, "Al": 0.0}, "lowest_empty_state_shares": {"O": 0.53, "Si": 0.47, "Hf": 0.0, "Al": 0.0}, "threshold_shift_V": -1.789, "largest_force_left_eV_per_angstrom": 0.081, "dopants": {"Al": {"effective_coordination_number": 4.15, "oxygen_bond_angstrom": 1.795, "share_of_its_oxygens_on_Si": 0.24, "share_of_its_oxygens_on_Hf": 0.58}}, "Si_O_Si_bridges": 43, "oxygens_on_one_Si": 9, "O_O_bonds": 0}, "structure_from_the_learned_potentials": {"cell_angstrom": [10.5, 10.5, 29.0], "elements": "O Si Si O O Si Si O O Si O O Si O O O O O Si O O O O O O O O O Si O O Si O O O Si Si O O O Si O O O Si O O Si O O Si Si Si O Si O O O O Si O O Si Si Si O Si Si O O O O O O Hf O Hf Hf O O O O Hf Hf O Hf O O O O O O Hf Hf O O Hf Hf O O Hf O O Hf Hf O O O O Hf Hf O O Hf O O Hf O O O O O Hf O O Hf O Hf O Hf O O O O Hf O O O Hf O O O O Hf Al O O O O O O O O O O Al O Al Al Al O Al Al O Al Al O Al Al O O Al O O", "tags": "011101000001011010001111010101010000000011110111101000111001010111011001112211222121221112221211221122122221111211211122121212111222221211221121111111111111111111111111111111", "positions_angstrom": [[0.079, 10.281, 7.527], [4.382, 1.825, 13.712], [7.061, 5.644, 9.682], [1.03, 3.708, 9.721], [1.404, 2.57, 7.323], [6.5, 3.554, 8.843], [5.028, 10.358, 6.891], [2.867, 2.865, 5.213], [10.083, 4.404, 7.546], [9.795, 4.608, 5.935], [2.537, 8.238, 8.295], [7.419, 1.533, 11.358], [1.362, 2.436, 5.701], [9.054, 7.842, 11.392], [5.135, 0.278, 10.909], [9.0, 10.304, 5.368], [8.037, 6.808, 9.208], [5.268, 10.115, 8.47], [1.043, 3.939, 8.123], [8.203, 4.44, 5.584], [9.156, 9.012, 9.011], [6.117, 6.217, 10.851], [0.655, 7.055, 12.912], [0.934, 7.685, 10.381], [4.459, 1.349, 6.587], [3.849, 5.765, 14.655], [0.972, 0.906, 5.311], [4.48, 8.209, 10.264], [0.024, 10.211, 5.889], [1.3, 3.958, 12.488], [4.045, 9.175, 6.358], [5.838, 1.729, 11.143], [6.815, 3.069, 7.367], [0.403, 8.743, 5.368], [2.076, 5.134, 7.728], [9.358, 0.05, 8.579], [3.682, 5.298, 7.95], [0.218, 3.483, 5.174], [10.279, 6.094, 5.485], [7.656, 1.917, 5.248], [4.54, 6.605, 10.642], [3.905, 6.279, 12.073], [7.94, 6.299, 14.581], [9.653, 2.934, 11.438], [0.621, 7.326, 6.108], [3.723, 5.71, 9.552], [5.101, 2.48, 12.373], [5.412, 9.516, 9.975], [6.925, 9.038, 10.285], [2.228, 7.192, 5.897], [10.407, 6.961, 11.55], [4.264, 2.882, 6.059], [7.805, 0.562, 6.113], [8.265, 0.832, 7.658], [9.045, 1.446, 11.451], [5.618, 2.554, 9.727], [5.988, 5.11, 8.559], [6.435, 10.212, 6.108], [4.238, 3.925, 7.316], [4.168, 6.849, 13.56], [4.31, 6.599, 7.196], [10.167, 5.47, 11.03], [3.308, 7.849, 6.906], [0.338, 3.982, 11.21], [1.121, 7.879, 8.863], [9.571, 0.828, 9.97], [7.058, 3.302, 5.796], [8.241, 8.183, 10.045], [5.53, 7.789, 13.753], [5.545, 3.432, 5.179], [0.199, 7.421, 7.692], [7.72, 4.149, 9.804], [9.683, 7.324, 19.929], [7.841, 5.703, 17.646], [4.136, 3.857, 22.3], [0.254, 3.86, 23.774], [8.734, 0.572, 18.004], [5.794, 9.04, 19.775], [5.551, 5.612, 21.817], [3.021, 5.607, 22.012], [2.695, 0.356, 23.822], [2.282, 0.272, 16.481], [6.799, 2.106, 23.4], [8.381, 7.677, 18.136], [8.273, 5.608, 22.012], [6.8, 9.106, 23.4], [9.707, 3.893, 20.113], [9.932, 2.316, 17.942], [3.149, 8.189, 13.595], [7.945, 7.356, 23.824], [5.504, 3.86, 23.772], [5.548, 2.11, 21.815], [0.645, 5.522, 19.687], [1.55, 9.105, 23.402], [4.464, 1.915, 18.096], [7.134, 4.09, 19.786], [1.55, 5.606, 23.403], [4.137, 7.358, 22.301], [10.077, 9.447, 18.232], [7.336, 2.121, 17.735], [1.55, 2.106, 23.4], [0.254, 0.36, 23.774], [2.215, 5.764, 18.037], [9.387, 3.857, 22.3], [9.386, 7.359, 22.3], [0.253, 7.362, 23.776], [0.299, 2.111, 21.817], [9.494, 0.718, 20.008], [1.65, 0.306, 19.835], [0.771, 9.324, 16.514], [5.826, 5.471, 19.721], [3.022, 9.106, 22.012], [4.315, 4.104, 20.251], [8.488, 3.867, 18.406], [7.945, 0.356, 23.823], [2.011, 2.153, 18.084], [5.674, 2.739, 16.714], [1.724, 3.852, 19.97], [2.695, 7.354, 23.825], [3.022, 2.109, 22.011], [7.478, 9.611, 18.71], [8.272, 9.108, 22.012], [3.258, 0.274, 18.504], [2.696, 3.856, 23.826], [1.777, 7.207, 20.013], [9.386, 0.358, 22.299], [6.02, 4.558, 15.801], [3.278, 3.713, 18.608], [4.37, 0.077, 20.206], [4.135, 0.358, 22.299], [5.503, 0.361, 23.773], [0.301, 5.612, 21.818], [8.272, 2.108, 22.01], [5.503, 7.36, 23.776], [0.737, 8.914, 19.798], [0.3, 9.11, 21.816], [4.763, 9.36, 18.126], [9.465, 0.073, 16.105], [6.8, 5.606, 23.402], [5.55, 9.11, 21.817], [4.385, 7.36, 19.975], [6.893, 7.268, 19.56], [7.946, 3.856, 23.825], [0.56, 2.096, 19.694], [2.382, 2.047, 16.15], [8.672, 3.805, 16.12], [9.505, 0.68, 12.765], [10.093, 7.344, 17.023], [2.177, 8.824, 18.206], [6.977, 7.995, 16.501], [4.034, 0.326, 13.281], [0.879, 4.901, 15.368], [5.379, 1.879, 15.002], [4.993, 4.728, 17.989], [1.672, 7.567, 15.753], [1.581, 3.688, 14.178], [4.295, 6.999, 17.099], [10.381, 3.63, 16.361], [5.27, 8.435, 16.738], [4.464, 9.37, 14.014], [0.838, 2.499, 15.41], [0.897, 6.166, 16.628], [7.247, 7.858, 14.661], [4.889, 9.604, 15.596], [3.131, 7.284, 18.608], [4.43, 5.331, 16.291], [7.995, 9.243, 14.059], [1.443, 8.018, 14.073], [9.371, 10.221, 14.252], [3.462, 3.632, 16.46], [10.448, 4.838, 17.795], [7.667, 5.218, 15.851], [0.49, 9.43, 14.448], [2.998, 2.538, 14.238]]}, "structure_after_r2SCAN": {"cell_angstrom": [10.5, 10.5, 29.0], "elements": "O Si Si O O Si Si O O Si O O Si O O O O O Si O O O O O O O O O Si O O Si O O O Si Si O O O Si O O O Si O O Si O O Si Si Si O Si O O O O Si O O Si Si Si O Si Si O O O O O O Hf O Hf Hf O O O O Hf Hf O Hf O O O O O O Hf Hf O O Hf Hf O O Hf O O Hf Hf O O O O Hf Hf O O Hf O O Hf O O O O O Hf O O Hf O Hf O Hf O O O O Hf O O O Hf O O O O Hf Al O O O O O O O O O O Al O Al Al Al O Al Al O Al Al O Al Al O O Al O O", "tags": "011101000001011010001111010101010000000011110111101000111001010111011001112211222121221112221211221122122221111211211122121212111222221211221121111111111111111111111111111111", "positions_angstrom": [[0.079, 10.281, 7.527], [4.206, 1.972, 13.614], [6.985, 5.665, 9.686], [1.032, 3.712, 9.709], [1.404, 2.57, 7.323], [6.44, 3.579, 8.822], [5.028, 10.358, 6.891], [2.867, 2.865, 5.213], [10.083, 4.404, 7.546], [9.795, 4.608, 5.935], [2.537, 8.238, 8.295], [7.341, 1.602, 11.234], [1.362, 2.436, 5.701], [9.013, 7.881, 11.358], [5.073, 0.314, 10.893], [9.0, 10.304, 5.368], [7.938, 6.84, 9.199], [5.268, 10.115, 8.47], [1.043, 3.939, 8.123], [8.203, 4.44, 5.584], [9.082, 9.018, 8.96], [6.033, 6.215, 10.857], [0.557, 7.035, 12.888], [0.908, 7.744, 10.382], [4.459, 1.349, 6.587], [3.624, 5.957, 14.569], [0.972, 0.906, 5.311], [4.453, 8.235, 10.22], [0.024, 10.211, 5.889], [1.174, 4.088, 12.434], [4.045, 9.175, 6.358], [5.75, 1.785, 11.092], [6.815, 3.069, 7.367], [0.403, 8.743, 5.368], [2.076, 5.134, 7.728], [9.358, 0.05, 8.579], [3.682, 5.298, 7.95], [0.218, 3.483, 5.174], [10.279, 6.094, 5.485], [7.656, 1.917, 5.248], [4.473, 6.642, 10.625], [3.74, 6.368, 12.006], [7.734, 6.499, 14.415], [9.558, 3.017, 11.312], [0.621, 7.326, 6.108], [3.682, 5.726, 9.537], [5.007, 2.576, 12.284], [5.386, 9.546, 9.982], [6.891, 9.079, 10.307], [2.228, 7.192, 5.897], [10.353, 6.986, 11.505], [4.264, 2.882, 6.059], [7.805, 0.562, 6.113], [8.265, 0.832, 7.658], [8.964, 1.526, 11.382], [5.512, 2.586, 9.66], [5.937, 5.138, 8.527], [6.435, 10.212, 6.108], [4.238, 3.925, 7.316], [3.967, 7.016, 13.465], [4.31, 6.599, 7.196], [10.114, 5.536, 10.876], [3.308, 7.849, 6.906], [0.261, 4.047, 11.141], [1.13, 7.86, 8.866], [9.553, 0.832, 9.96], [7.058, 3.302, 5.796], [8.187, 8.213, 10.026], [5.323, 7.963, 13.595], [5.545, 3.432, 5.179], [0.199, 7.421, 7.692], [7.639, 4.173, 9.799], [9.444, 7.544, 19.775], [7.659, 5.919, 17.472], [3.871, 4.083, 22.149], [-0.011, 4.086, 23.623], [8.507, 0.78, 17.866], [5.562, 9.256, 19.634], [5.286, 5.838, 21.666], [2.757, 5.833, 21.861], [2.431, 0.582, 23.672], [2.059, 0.447, 16.353], [6.535, 2.332, 23.249], [8.16, 7.887, 18.008], [8.008, 5.833, 21.861], [6.536, 9.331, 23.25], [9.464, 4.108, 19.961], [9.715, 2.531, 17.775], [2.934, 8.341, 13.45], [7.68, 7.581, 23.673], [5.24, 4.086, 23.621], [5.284, 2.336, 21.664], [0.412, 5.721, 19.567], [1.286, 9.33, 23.251], [4.218, 2.1, 17.909], [6.909, 4.347, 19.638], [1.286, 5.832, 23.252], [3.872, 7.583, 22.15], [9.864, 9.672, 18.112], [7.112, 2.34, 17.598], [1.285, 2.332, 23.249], [-0.01, 0.586, 23.623], [2.014, 5.945, 17.917], [9.123, 4.083, 22.149], [9.122, 7.584, 22.15], [-0.011, 7.587, 23.625], [0.035, 2.336, 21.666], [9.223, 0.968, 19.837], [1.4, 0.51, 19.696], [0.554, 9.474, 16.408], [5.573, 5.689, 19.586], [2.758, 9.332, 21.861], [4.063, 4.332, 20.095], [8.255, 4.087, 18.263], [7.681, 0.581, 23.672], [1.779, 2.354, 17.952], [5.463, 2.947, 16.589], [1.482, 4.055, 19.832], [2.43, 7.58, 23.674], [2.757, 2.334, 21.86], [7.248, 9.82, 18.541], [8.007, 9.333, 21.861], [3.027, 0.466, 18.384], [2.432, 4.082, 23.675], [1.548, 7.399, 19.883], [9.121, 0.584, 22.148], [5.81, 4.765, 15.651], [3.032, 3.928, 18.464], [4.135, 0.297, 20.055], [3.871, 0.583, 22.148], [5.239, 0.587, 23.622], [0.037, 5.837, 21.667], [8.008, 2.334, 21.859], [5.239, 7.586, 23.625], [0.516, 9.108, 19.675], [0.036, 9.336, 21.665], [4.55, 9.574, 17.981], [9.262, 0.234, 15.965], [6.536, 5.832, 23.251], [5.286, 9.336, 21.666], [4.146, 7.585, 19.831], [6.649, 7.48, 19.382], [7.682, 4.082, 23.674], [0.321, 2.306, 19.558], [2.181, 2.212, 16.065], [8.467, 4.004, 15.959], [9.408, 0.818, 12.716], [9.91, 7.556, 16.906], [1.965, 9.017, 18.086], [6.755, 8.192, 16.34], [3.809, 0.494, 13.146], [0.674, 5.082, 15.254], [5.202, 2.026, 14.896], [4.792, 4.88, 17.841], [1.509, 7.722, 15.679], [1.446, 3.875, 14.13], [4.102, 7.187, 17.004], [10.167, 3.788, 16.242], [5.055, 8.627, 16.609], [4.238, 9.532, 13.866], [0.662, 2.68, 15.292], [0.684, 6.331, 16.525], [7.032, 8.049, 14.518], [4.644, 9.759, 15.446], [2.901, 7.478, 18.479], [4.228, 5.528, 16.186], [7.762, 9.434, 13.891], [1.258, 8.113, 14.006], [9.173, 10.345, 14.164], [3.221, 3.84, 16.313], [10.237, 5.038, 17.655], [7.465, 5.414, 15.687], [0.258, 9.496, 14.328], [2.84, 2.712, 14.107]]}, "run_times": ["melt and quench of 2 cells with the learned potential PET-MAD, 64 runs (174 atoms): 3,056 to 6,190 s each on 4 vCPUs (AMD EPYC).", "r²SCAN relaxation, 128 runs (174 atoms): 103 to 1,002 s each on 16 vCPUs (AMD EPYC, Intel Xeon).", "HSE06 single point, 4 runs (174 atoms): 357 to 930 s each on 16 vCPUs (AMD EPYC, Intel Xeon)."]}